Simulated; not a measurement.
{"formula": "TlPrTe2", "space_group": "R-3m", "property": "band gap", "method": {"name": "HSE06, without phonons or spin–orbit coupling, but for the values that name the coupling", "program": "our DFT code", "known_error": "In our tests on six semiconductors with 4f electrons in the core, HSE06's gap was narrower than the measured one, mostly an edge of absorption, by 0.35 eV on average and by up to 0.6."}, "notes": ["Real 4f levels can lie within the gap, and absorb light below it.", "Coordinates of k are in the reciprocal axes of the conventional cell.", "The remaining notes are on the crystal's structure and ground state.", "Pr is calculated as trivalent, with its 4f electrons held in the core, so their moment and levels are left out. Its PAW file is pslibrary's, regenerated with an added f projector that was set by agreement with VASP.", "The ground state's values with spin–orbit coupling are our DFT code's without it, plus the changes that VASP finds in r²SCAN, since our DFT code can't add it with our PAW files that hold 4f electrons in the core."], "caution": "The crystal's structure or ground state is in some doubt; see the notes after the results.", "values": {"band_gap_eV": 0.95, "gap_type": "indirect", "valence_top_at": "zone-boundary point k = (0, 0, 1.5)", "conduction_bottom_at": "zone-boundary point k = (0, 0.5, 1)", "least_direct_gap_eV": 1.81, "least_direct_gap_at": "zone-boundary point k = (0, 0, 1.5)", "band_gap_with_spin_orbit_eV": 0.84, "least_direct_gap_with_spin_orbit_eV": 1.64}, "structure": {"cell": {"a": 4.561, "c": 24.214}, "sites": [["Tl", "3a", 0, 0, 0], ["Pr", "3b", 0, 0, 0.5], ["Te", "6c", 0, 0, 0.2418]], "relaxed_in": "r²SCAN+rVV10", "starting_structure": "a calculated one from the Materials Project"}, "ground_state": {"method": "r²SCAN+rVV10", "program": "our DFT code", "energy_above_hull_meV_per_atom": 0, "band_gap_eV": 0.72, "band_gap_with_spin_orbit_eV": 0.62, "magnetic_order_without_4f_moments": "none"}, "notes_on_the_results": {"notes": ["The gap with spin–orbit coupling is HSE06's, less the 0.11 eV that the coupling takes from the gap in VASP's r²SCAN on this structure. That is only an estimate, and may be too wide, since VASP's band edges weren't searched for. The least direct gap with it is estimated in the same way. The coupling can't be added in our DFT code, since our PAW files with 4f electrons in the core are only scalar-relativistic.", "The remaining notes are on the crystal's structure and ground state.", "The ground state's band edges weren't searched for again with spin–orbit coupling, so its gap with that may be too wide."]}, "run_times": {"this_property": ["Our DFT code, HSE06 single point with band energies (4 atoms, 108 k-points, bands at 2 k-points): 35 s on 16 vCPUs (AMD EPYC)."]}}